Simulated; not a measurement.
{"formula": "PrGa2Al2", "space_group": "I4/mmm", "property": "plasma frequency and Fermi velocity", "method": {"name": "r²SCAN", "program": "Our DFT code and BoltzTraP2 26.3.1", "known_error": "In our tests on 28 metals, its plasma frequencies missed the measured ones by 13% in the median and were mostly too high, most of all in the magnets Fe and FeSn, at 1.7 and 2.6 times the measured."}, "notes": ["BoltzTraP2 interpolated the bands from 1237 irreducible k-points. The sums over the Fermi surface are at 300 K, without spin–orbit coupling. The plasma frequency is Drude's, unscreened. All electrons are taken to have one mean free path λ, which isn't calculated. Correlations that make electrons heavier are left out.", "The remaining notes are on the crystal's structure and ground state.", "Pr is calculated as trivalent, with its 4f electrons held in the core, so their moment and levels are left out. Its PAW file is pslibrary's, regenerated with an added f projector that was set by agreement with VASP."], "structure": {"cell": {"a": 4.216, "c": 11.159}, "sites": [["Pr", "2a", 0, 0, 0], ["Ga", "4e", 0, 0, 0.3878], ["Al", "4d", 0, 0.5, 0.25]], "relaxed_in": "r²SCAN", "starting_structure": "a calculated one from the Materials Project"}, "values": {"plasma_frequency_eV": 5.49, "rms_fermi_velocity_1e5_m_per_s": 7.37, "resistivity_times_mean_free_path_1e-16_ohm_m2": 12.9, "lowest_plasma_frequency_eV": 4.96, "highest_plasma_frequency_eV": 6.42, "resistivity_times_mean_free_path_along_best_axis_1e-16_ohm_m2": 9.87, "resistivity_times_mean_free_path_along_worst_axis_1e-16_ohm_m2": 15.3}, "ground_state": {"method": "r²SCAN", "program": "our DFT code", "energy_above_hull_meV_per_atom": 1, "magnetic_order_without_4f_moments": "none"}, "notes_on_the_results": {"notes": ["The plasma frequency is 4.96 eV in the ab plane and 6.42 along c, with a root mean square of 5.49. On their own k-mesh, these sums have 0.42 states per eV and atom at the Fermi level.", "The resistivity times λ is 15.3 × 10⁻¹⁶ Ω m² in the ab plane and 9.87 along c, with a harmonic mean of 12.9."]}, "run_times": {"this_property": ["Our DFT code, r²SCAN single point with band energies, 5 runs (5 atoms, 512 k-points): from 8 s (bands at 89 k-points) to 14 s (bands at 320 k-points) on 4 vCPUs (AMD EPYC), summing to 55 s.", "Our DFT code, r²SCAN single point with band energies, 2 runs (5 atoms, 512 k-points): 10 s (bands at 1,237 k-points) and 11 s (bands at 525 k-points) on 16 vCPUs (AMD EPYC).", "BoltzTraP2, band interpolation and Boltzmann transport, 4 runs (5 atoms, 4 bands): from 10 s (187 irreducible k-points) to 19 s (1,237 irreducible k-points) on 4 vCPUs (AMD EPYC), summing to 51 s.", "Together these used 13 vCPU-minutes."]}}